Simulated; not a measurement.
{"formula": "V2Mn3Ru3", "space_group": "R3m", "property": "Bader charges", "method": {"name": "r²SCAN, with Bader's analysis of the density", "program": "our DFT code", "known_error": "In our tests on over 100 crystals, our DFT code's and VASP's mean charges of an element differed by 0.01 e in the median, and by about 0.3 e at most, in perchlorates, where our DFT code's match a calculation with all the electrons."}, "notes": ["Sites are numbered by element in the order of the structure's list, and are given only where an element's atoms differ by 0.05 e or more.", "A Bader charge is not an oxidation state: in a salt it's usually smaller, and in an alloy it also counts how the atoms share the space.", "Our own script averages the atoms' charges, and gives any maximum of the density on a bond between two like atoms of a non-metal or metalloid to those atoms.", "Electrons between the atoms, as in an electride, count as an atom's unless the density has a maximum there.", "The remaining notes are on the crystal's structure and ground state.", "r²SCAN can give a metal moments that are too large, or that the real one lacks, and can choose the wrong order.", "r²SCAN's large moments on Mn made several metals' volumes over 5% too large in our tests."], "values": {"mean_charges_e": {"V": 1.04, "Mn": 0.37, "Ru": -1.07}, "charges_of_unlike_sites_e": {"V1": 1.1, "V2": 0.98, "Mn1": -0.02, "Mn2": 0.61, "Mn3": 0.51, "Ru1": -1.11, "Ru2": -0.95, "Ru3": -1.13}, "mean_basin_volumes_Å3": {"V": 9.8, "Mn": 11.5, "Ru": 17.9}}, "structure": {"cell": {"a": 4.241, "c": 20.76}, "sites": [["V", "3a", 0, 0, 0], ["V", "3a", 0, 0, 0.5023], ["Mn", "3a", 0, 0, 0.1253], ["Mn", "3a", 0, 0, 0.2511], ["Mn", "3a", 0, 0, 0.7524], ["Ru", "3a", 0, 0, 0.3784], ["Ru", "3a", 0, 0, 0.6281], ["Ru", "3a", 0, 0, 0.8757]], "relaxed_in": "r²SCAN", "starting_structure": "a calculated one from the Alexandria database"}, "ground_state": {"method": "r²SCAN", "program": "our DFT code", "energy_above_hull_meV_per_atom": 39, "magnetic_order": "ferrimagnetic"}, "run_times": {"this_property": ["Our DFT code, r²SCAN single point with Bader charges (8 atoms, 864 k-points, spin-polarised): 3.3 min on 4 vCPUs (AMD EPYC)."]}}